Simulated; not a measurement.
{"material": "amorphous Hf₄₆Al₂₉Ta₂₅ oxide", "nominal_atomic_percent": {"Al": 9.73, "Hf": 15.44, "O": 66.44, "Ta": 8.39}, "how_its_cells_were_made": "The learned potential PET-MAD-S 1.6 cooled 6 melts of about 99 atoms (starting temperature 3900 to 4500 K) at 87 to 99 K/ps, with its pressure corrected to DFT's, to 45% of their starting temperature, and then to 300 K in a few ps. VASP, in r²SCAN+rVV10 without spin, then relaxed each glass's atoms and volume at 0 K. Springs kept the hot anions from pairing. So fast a quench leaves more disorder than a real glass has, and the composition may really crystallise or unmix.", "cell": "Number 3 of 6. One cell's values scatter about the glass's.", "atoms_in_the_cell": {"Al": 10, "Hf": 16, "O": 67, "Ta": 8}, "structure": {"method": "A learned potential's quench, last relaxed in r²SCAN+rVV10 by our DFT code.", "cubic_cell_side_angstrom": 10.786, "positions_angstrom": {"Al": [[8.39, 7.96, 3.49], [7.08, 1.97, 8.77], [7.42, 4.73, 10.34], [6.68, 3.58, 5.12], [9.57, 5.36, 4.84], [9.58, 6.05, 1.12], [3.32, 3.29, 4.51], [8.75, 10.57, 2.23], [8.44, 7.26, 6.58], [3.21, 9.36, 2.24]], "Hf": [[6.32, 8.05, 1.66], [5.36, 5.58, 6.79], [0.78, 3.36, 10.01], [5.05, 8.54, 4.95], [6.12, 8.59, 8.19], [4.88, 4.66, 2.67], [2.93, 10.33, 9.06], [0.9, 4.41, 2.79], [1.33, 1.73, 6.58], [6.07, 1.11, 3.31], [2.08, 6.74, 4.62], [3.63, 2.1, 1.06], [4.79, 0.86, 6.44], [10.54, 9.71, 5.11], [5.79, 10.64, 0.1], [8.8, 8.15, 10.12]], "O": [[4.92, 9.5, 6.67], [1.0, 0.45, 4.54], [6.82, 8.6, 10.46], [7.96, 3.9, 1.02], [8.81, 6.93, 4.77], [3.87, 0.76, 10.43], [1.53, 6.47, 6.6], [7.75, 3.6, 9.08], [0.14, 0.11, 6.91], [3.34, 2.32, 5.95], [1.33, 2.32, 8.43], [3.42, 5.91, 0.9], [1.34, 6.5, 2.51], [9.32, 9.43, 3.47], [9.58, 5.17, 2.72], [2.63, 0.31, 2.26], [5.82, 5.3, 9.9], [8.5, 1.83, 7.67], [4.8, 3.78, 0.86], [1.72, 2.72, 1.55], [7.24, 0.89, 10.1], [4.72, 9.2, 1.38], [5.54, 1.73, 7.99], [9.11, 9.75, 0.66], [8.83, 0.31, 5.38], [1.29, 10.63, 10.24], [10.16, 2.02, 10.45], [10.59, 7.39, 0.21], [0.4, 4.94, 0.73], [6.93, 4.32, 6.75], [8.51, 6.08, 10.48], [10.32, 4.37, 8.86], [5.44, 1.29, 1.46], [8.44, 3.96, 4.63], [10.46, 3.04, 6.48], [6.54, 7.3, 6.33], [6.64, 8.23, 3.72], [2.3, 8.5, 8.5], [8.01, 7.61, 8.34], [0.96, 8.3, 4.64], [9.58, 9.93, 9.06], [7.16, 10.22, 7.6], [5.85, 6.21, 2.15], [6.55, 3.44, 3.21], [4.82, 9.65, 9.3], [2.89, 3.37, 10.21], [10.34, 2.77, 2.81], [1.61, 2.84, 4.13], [2.98, 4.89, 3.58], [2.9, 0.36, 7.3], [3.82, 4.92, 8.03], [6.18, 1.89, 5.25], [10.52, 0.42, 1.85], [4.18, 2.53, 3.17], [8.4, 7.42, 1.81], [2.22, 8.56, 1.0], [3.46, 8.28, 3.65], [5.06, 4.5, 4.98], [9.36, 8.8, 6.5], [0.52, 5.27, 4.6], [9.24, 5.59, 6.68], [4.72, 7.13, 8.23], [2.21, 6.04, 9.6], [6.99, 10.15, 2.02], [8.13, 1.43, 2.79], [5.01, 10.54, 4.35], [3.88, 6.88, 5.82]], "Ta": [[3.98, 4.92, 10.1], [1.07, 1.33, 2.88], [1.64, 6.87, 0.69], [8.89, 10.78, 7.16], [2.78, 6.83, 7.87], [8.5, 3.36, 2.7], [9.15, 3.85, 7.53], [10.31, 0.17, 10.52]]}}, "density": {"method": "The volume that VASP's r²SCAN+rVV10 gave after the learned potential's quench.", "known_error": "It was 4% from the measured density (root mean square) in 45 oxide glasses and dense films.", "g_per_cm3": 7.47}, "thermal_conductivity": {"method": "Calculated by the harmonic theory of Allen and Feldman, in r²SCAN+rVV10 without spin, by our plane-wave PAW DFT code. That relaxed the cell's atoms again at its volume, to 0.003 eV/Å, and found its force constants by perturbation theory, at 500 eV and Γ. They were interpolated to 4×4×4 wavevectors, with the long-ranged forces of the Born charges. A mode's diffusivity sums its couplings to the others by the heat flux, and we gave that sum's delta function a Gaussian's standard deviation of 1.2 meV, which is four spacings of the lower half of the modes. The modes have Bose–Einstein statistics, and the structure is frozen at every temperature. Anharmonicity, the long free paths of sound waves, any electrons' heat and a film's interfaces are left out.", "known_error": "It usually reads low, and it failed its check on films. For about 55 bulk oxide glasses at room temperature, it gave a median 0.8 of the measured value, and 0.65 to 1.1 for eight in ten. About a quarter of those were measured as diffusivities, which we multiplied by our own heat capacities. For 19 oxide and nitride films the median was 0.8 too, but that range was 0.5 to 1.6, and it predicted the changes between one laboratory's films no better than assuming none. In–Zn and In–Ga–Zn oxides read 0.45 to 0.75, and no oxide of Hf or Zr could be checked. Other temperatures are nearly unchecked, and the cold values can be much lower still, as Si₃N₄'s was at 100 K.", "cautions": ["Some of these results are doubtful; see the notes after them."], "at_300_k_w_per_m_k": 0.765, "along_x_y_and_z_at_300_k_w_per_m_k": [0.764, 0.753, 0.778], "by_temperature_w_per_m_k": {"100 K": 0.367, "150 K": 0.51, "200 K": 0.62, "250 K": 0.704, "300 K": 0.765, "400 K": 0.846, "500 K": 0.893, "600 K": 0.921}, "notes_on_the_results": {"cautions": ["In this cell, some interpolated modes away from Γ are imaginary, and are left out.", "In this cell, halving or doubling the Gaussian changes the value at 100 K by 10%."]}}, "dielectric_response": {"method": "Perturbation theory in r²SCAN+rVV10 by our DFT code, on a shifted 2×2×2 mesh, with the ions' part from the harmonic modes at Γ. One soft mode can dominate that part in a cell.", "known_error": "These weren't themselves checked against measurements. In 356 oxide cells both constants were a median 2% above those of a method in VASP, whose static constant erred by about 25% against measured oxides. That one was 1.6 to 1.8 times too high for five of nine films with much La or Zr, and only 0.4 to 0.6 of the four highest measured constants, those of Nb₂O₅, SrTa₂O₆, LaLuO₃ and a bismuth borate.", "electronic_dielectric_constant": 3.9, "static_dielectric_constant": 17.6, "mean_born_charges_e": {"Al": 3.06, "Hf": 4.92, "O": -2.29, "Ta": 5.48}}, "run_times": ["r²SCAN+rVV10 relaxation, perturbation theory with a field and Allen–Feldman sums in our DFT code (101 atoms): 779 s on 16 vCPUs (AMD EPYC)."]}